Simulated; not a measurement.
{"formula": "CaAg2ZrF8", "space_group": "I-4", "property": "band gap", "method": {"name": "HSE06, without phonons or spin–orbit coupling, but for the values that name the coupling", "program": "dft", "known_error": "In our tests on ten ionic halides to which it gave 4 to 6 eV, HSE06 was 1.1 to 2.6 eV narrower than the measured band gap."}, "structure": {"cell": {"a": 5.786, "c": 10.051}, "sites": [["Ag", "2a", 0, 0, 0], ["Ag", "2c", 0, 0.5, 0.25], ["Ca", "2b", 0, 0, 0.5], ["Zr", "2d", 0, 0.5, 0.75], ["F", "8g", 0.1566, 0.3341, 0.9172], ["F", "8g", 0.1869, 0.2121, 0.679]], "relaxed_in": "r²SCAN", "starting_structure": "a calculated one, made by putting other elements into a structure from the Materials Project or the Crystallography Open Database and relaxing it with the learned potential PET-OMat"}, "values": {"band_gap_eV": 4.37, "gap_type": "direct", "valence_top_at": "Γ", "conduction_bottom_at": "Γ", "least_direct_gap_eV": 4.37, "band_gap_with_spin_orbit_eV": 4.31}, "ground_state": {"method": "r²SCAN", "program": "dft", "energy_above_hull_meV_per_atom": 36, "band_gap_eV": 2.85, "magnetic_order": "none"}, "notes_on_the_results": {"notes": ["The gap with spin–orbit coupling is HSE06's, less the 0.06 eV that the coupling takes from the gap in r²SCAN on this structure."]}, "run_times": {"this_property": ["HSE06 single point with band energies (12 atoms, 4×4×4 k-mesh, bands at 1 k-point): 29 s on 16 vCPUs (AMD EPYC).", "r²SCAN+SOC single point with band energies (12 atoms, 4×4×4 k-mesh, with a search for the band edges over many further k-points): 22 s on 16 vCPUs (AMD EPYC).", "Together these used 14 vCPU-minutes.", "Of these, the runs added for a study of the band edges with spin–orbit coupling (methods run: r²SCAN+SOC) used 5.9 vCPU-minutes.", "A calculation may also rest on runs that weren't added for it."]}}